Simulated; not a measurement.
{"formula": "GdUIr2", "space_group": "P2_1/m", "property": "electric field gradients and quadrupole couplings", "method": {"name": "r²SCAN", "program": "dft", "known_error": "These runs use the DFT code's usual PAW data, as the ground state did."}, "notes": ["The gradients are for atoms at rest. Vzz is the tensor's principal value of largest size. A coupling is the size of eQVzz/h, for the isotope's tabulated quadrupole moment Q (Stone, IAEA, INDC(NDS)-0833, 2021). A site's number counts its element's sites in the structure's order.", "Spin–orbit coupling is left out, which can move the gradients at and beside Gd, U and Ir. In our tests it moved some heavy elements' by next to nothing, and Bi's in Bi₂Se₃ by over half.", "The gradient at Gd is less sure than the known error says: in our tests on three metals, Gd's was 0.4 to 1.6 times the measured one.", "The gradients are those of the magnetic state, whose order, uneven filling of the orbitals or slight distortion can give a site a gradient or an asymmetry that the structure's symmetry forbids. Where it makes a site's atoms differ, the largest is given. An NQR line leaves out the hyperfine field of that order, which would split it.", "The remaining notes are on the crystal's structure and ground state.", "A partly filled 5f shell has several states in r²SCAN, and a calculation can end in one that is up to 0.1 eV per atom above the lowest, with another gap and another ranking of the magnetic orders. In our tests, r²SCAN's volumes for metals with moments on uranium ran from 4% too small to 7% too large.", "DFT can miss strong correlation in the 5f bands of uranium, so the real states at the Fermi level may be quite different.", "r²SCAN can give a metal moments that are too large, or that the real one lacks, and can choose the wrong order."], "caution": "Some of these results are doubtful; see the notes after them.", "values": {"sites": {"Gd": {"Vzz_1e21_V_per_m2": -1.96, "asymmetry": 0.23, "isotope": "155Gd", "quadrupole_coupling_size_MHz": 60.3, "highest_NQR_line_MHz": 30.4}, "U": {"Vzz_1e21_V_per_m2": null}, "Ir1": {"Vzz_1e21_V_per_m2": -26.1, "asymmetry": 0.7, "Vzz_axis": "towards a neighbouring Gd", "isotope": "191Ir", "quadrupole_coupling_size_MHz": 515, "highest_NQR_line_MHz": 278}, "Ir2": {"Vzz_1e21_V_per_m2": 18.7, "asymmetry": 0.8, "Vzz_axis": "along c", "isotope": "191Ir", "quadrupole_coupling_size_MHz": 369, "highest_NQR_line_MHz": 203}}}, "structure": {"cell": {"a": 5.836, "b": 4.081, "c": 7.619, "beta": 108.99}, "sites": [["Gd", "2e", 0.2249, 0.25, 0.434], ["U", "2e", 0.2167, 0.25, 0.9269], ["Ir", "2e", 0.6769, 0.25, 0.271], ["Ir", "2e", 0.6981, 0.25, 0.8201]], "relaxed_in": "r²SCAN", "starting_structure": "a guess, made by putting other elements into another crystal's structure, and relaxing or resizing it with learned potentials"}, "ground_state": {"method": "r²SCAN", "program": "dft", "energy_above_hull_meV_per_atom": 0, "magnetic_order": "ferromagnetic", "kind_of_order_is_decided_in_this_method": false}, "notes_on_the_results": {"notes": ["In 10²¹ V/m², Vzz comes out as +20.0 (asymmetry 0.50) at U. That isn't given as a value, since the f shell may be partly filled, and this calculation can't be relied on for which of its orbitals are filled.", "By Löwdin's projections in the DFT code, Ir1's d orbitals hold 8.00 electrons, and dxy + dx²−y² − (dxz + dyz)/2 − dz² is 0.00, with z along the axis of Vzz; Ir2's d orbitals hold 7.97 electrons, and dxy + dx²−y² − (dxz + dyz)/2 − dz² is −0.07, with z along the axis of Vzz. These counts move charge from anions to cations, so they compare only between sites with like neighbours, and to about 0.03 electron. A positive imbalance makes Vzz more positive, but uneven p orbitals, which aren't counted, often outweigh it.", "The gradient at Ir1 and Ir2 is less sure than the known error says.", "At Gd, a coarser mesh of k-points may change the gradient by up to a quarter, or by 0.04 × 10²¹ V/m² where it is small.", "The remaining notes are on the crystal's structure and ground state.", "The ground state's moments on uranium are the spins alone, without the orbital moments that spin–orbit coupling brings. The real moments on uranium, and their order, may be quite different, and in many such metals they vanish.", "The magnetic order is undecided, since the lowest states are too close to rank with confidence.", "Spin–orbit coupling takes the ground state's density of states at the Fermi level from 0.67 to 0.82 per eV per atom."]}, "run_times": {"this_property": ["r²SCAN single point with electric field gradients (8 atoms, 2,288 k-points, spin-polarised): 4.9 min on 16 vCPUs (Intel Xeon).", "r²SCAN single point with electric field gradients on a coarser k-mesh as a check (8 atoms, 1,056 k-points, spin-polarised): 2.2 min on 16 vCPUs (Intel Xeon).", "r²SCAN single point (8 atoms, 560 k-points, spin-polarised): 2.6 min on 16 vCPUs (Intel Xeon).", "Together these used 2.6 vCPU-hours."]}}